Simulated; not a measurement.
{"formula": "MgGaAlTe2Se2", "space_group": "C2", "property": "dielectric response", "method": {"name": "r²SCAN perturbation theory for the field, and r²SCAN+rVV10 finite displacements for the vibrations, at 0 K", "program": "dft", "known_error": "In our tests against measurements, in r²SCAN, electronic permittivities of main-group and closed-shell compounds were typically 4% too high (65 crystals), and static ones under 20 were 4% off (85, mostly measured at room temperature)."}, "notes": ["The indices and the reflectance, at normal incidence, hold well below the gap and above the vibrations, and the polarisability is by Clausius and Mossotti's relation. A single permittivity is a mean over directions, and the single index and the reflectance follow from the mean electronic permittivity. The principal indices are listed lowest first, and the birefringence is their spread.", "Tensors have x along a and y in the plane of a and b, and a Born tensor is that of the atom at its site's listed position, with a row for each direction of the field.", "The listed frequencies are harmonic, at Γ and transverse, with each degenerate set given once. Stability away from Γ wasn't calculated.", "The static permittivity is for a cell that keeps its shape, so it leaves out any part from a piezoelectric strain.", "The values leave out spin–orbit coupling.", "The remaining notes are on the crystal's structure and ground state.", "The gap in r²SCAN+rVV10 is typically 20 to 30% too narrow, by our tests.", "With spin–orbit coupling a gap in r²SCAN+rVV10 is usually too narrow, so it needn't be nearer the real one than the gap without."], "values": {"static_permittivity": 8.94, "electronic_permittivity": 6.3, "ionic_permittivity": 2.64, "refractive_index": 2.51, "principal_refractive_indices": [2.484, 2.52, 2.525], "birefringence": 0.041, "reflectance_below_the_gap": 0.185, "electronic_polarisability_Å3_per_formula_unit": 30.5, "static_permittivity_tensor": [[8.56, 0, -0.12], [0, 9.01, 0], [-0.12, 0, 9.23]], "electronic_permittivity_tensor": [[6.19, 0, -0.06], [0, 6.37, 0], [-0.06, 0, 6.33]], "born_charges_e": [{"site": "Mg", "mean": 2.07, "tensor": [[2.19, 0, -0.14], [0, 1.79, 0], [0.38, 0, 2.22]]}, {"site": "Ga", "mean": 2.58, "tensor": [[2.43, 0, 0.4], [0, 2.75, 0], [-0.53, 0, 2.56]]}, {"site": "Al", "mean": 2.41, "tensor": [[2.31, 0, -0.48], [0, 2.59, 0], [0.57, 0, 2.32]]}, {"site": "Te", "mean": -1.54, "tensor": [[-1.21, 0.63, -0.13], [0.53, -1.56, -0.04], [-0.34, -0.04, -1.85]]}, {"site": "Se", "mean": -1.99, "tensor": [[-2.25, -0.14, 0.24], [-0.19, -2.0, 0.68], [0.13, 0.48, -1.7]]}], "infrared_active_frequencies_cm-1": [61, 78, 87, 93, 106, 106, 126, 154, 174, 208, 222, 230, 235, 259, 269, 304, 335, 357], "permittivity_that_each_adds": [0.04, 0.17, 0.03, 0.09, 0.03, 0.01, 0.05, 0.0, 0.01, 0.27, 0.14, 0.2, 0.37, 0.46, 0.28, 0.11, 0.21, 0.18], "other_optical_frequencies_cm-1": [], "highest_polar_longitudinal_frequency_cm-1": 374}, "structure": {"cell": {"a": 8.348, "b": 11.104, "c": 5.912, "beta": 133.16}, "sites": [["Mg", "2a", 0, 0, 0], ["Ga", "2a", 0, 0.4888, 0], ["Al", "2b", 0, 0.7265, 0.5], ["Te", "4c", 0.2255, 0.3485, 0.4847], ["Se", "4c", 0.2275, 0.6212, 0.9876]], "relaxed_in": "r²SCAN+rVV10", "starting_structure": "a calculated one from the Open Quantum Materials Database"}, "ground_state": {"method": "r²SCAN+rVV10", "program": "dft", "energy_above_hull_meV_per_atom": 45, "magnetic_order": "none"}, "notes_on_the_results": {"notes": ["Of the 2.64 that the ions add to the mean permittivity, 0.46 comes from the vibration at 259 cm⁻¹ (kinetic energy 68% Mg and 18% Se), 0.37 from that at 235 cm⁻¹ (81% Mg) and 0.28 from that at 269 cm⁻¹ (83% Mg and 15% Se). The lowest vibration that adds 0.1 or more is at 78 cm⁻¹ (63% Se and 25% Te), and adds 0.17. The polar vibrations' mean frequency, weighted by what each adds and taken over inverse squares, is 176 cm⁻¹. That leaves out those under 78 cm⁻¹, which together add only 0.04.", "The lowest optical vibration's kinetic energy is 62% Te, 20% Se and 10% Ga, and the highest one's 82% Al and 16% Se."]}, "run_times": {"this_property": ["r²SCAN+rVV10 finite-difference Γ-point phonons with their ground state (7 atoms, 75 k-points): 87 s on 16 vCPUs (Intel Xeon).", "r²SCAN DFPT permittivity and Born charges with their ground state (7 atoms, 75 k-points, further k-points of its own for the field's response): 53 s on 16 vCPUs (Intel Xeon).", "Together these used 37 vCPU-minutes."]}}